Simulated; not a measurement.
{"formula": "CsSnSe3", "space_group": "P-1", "property": "dielectric response", "method": {"name": "r²SCAN perturbation theory for the field, and r²SCAN+rVV10 finite displacements for the vibrations, at 0 K", "program": "dft", "known_error": "In our tests against measurements, in r²SCAN, electronic permittivities of main-group and closed-shell compounds were typically 4% too high (65 crystals), and static ones under 20 were 4% off (85, mostly measured at room temperature)."}, "notes": ["In our tests on crystals that have gaps under 1.5 eV and no Pb or Bi, the electronic permittivity was up to 40% off.", "The indices and the reflectance, at normal incidence, hold well below the gap and above the vibrations, and the polarisability is by Clausius and Mossotti's relation. A single permittivity is a mean over directions, and the single index and the reflectance follow from the mean electronic permittivity. The principal indices are listed lowest first, and the birefringence is their spread.", "Tensors have x along a and y in the plane of a and b, and a Born tensor is that of the atom at its site's listed position, with a row for each direction of the field. An element's sites are numbered in the structure's order.", "The listed frequencies are harmonic, at Γ and transverse, with each degenerate set given once. Stability away from Γ wasn't calculated.", "The values leave out spin–orbit coupling.", "The remaining notes are on the crystal's structure and ground state.", "The gap in r²SCAN+rVV10 is typically 20 to 30% too narrow, by our tests."], "values": {"static_permittivity": 10.1, "electronic_permittivity": 5.8, "ionic_permittivity": 4.33, "refractive_index": 2.41, "principal_refractive_indices": [2.039, 2.526, 2.618], "birefringence": 0.579, "reflectance_below_the_gap": 0.171, "electronic_polarisability_Å3_per_formula_unit": 24.8, "static_permittivity_tensor": [[12.7, 1.14, 0.2], [1.14, 6.57, -1.29], [0.2, -1.29, 11.1]], "electronic_permittivity_tensor": [[6.36, 0.21, 0.04], [0.21, 4.23, -0.38], [0.04, -0.38, 6.8]], "born_charges_e": [{"site": "Cs", "mean": 1.35, "tensor": [[1.36, -0.07, 0.03], [0.02, 1.33, 0.12], [0.04, 0.13, 1.37]]}, {"site": "Sn", "mean": 3.39, "tensor": [[4.85, 0.05, 0.12], [0.33, 1.99, -0.18], [-0.18, -0.95, 3.32]]}, {"site": "Se1", "mean": -0.92, "tensor": [[-0.82, -0.02, 0.3], [-0.05, -0.82, 0.31], [0.45, 0.75, -1.12]]}, {"site": "Se2", "mean": -1.83, "tensor": [[-2.67, 0.05, 0.18], [-0.2, -1.08, -0.23], [0.42, -0.15, -1.74]]}, {"site": "Se3", "mean": -1.99, "tensor": [[-2.71, -0.01, -0.62], [-0.11, -1.42, -0.02], [-0.73, 0.22, -1.83]]}], "infrared_active_frequencies_cm-1": [41, 55, 64, 67, 79, 89, 99, 139, 161, 178, 219, 245], "permittivity_that_each_adds": [0.62, 0.14, 0.41, 0.11, 0.02, 0.66, 0.49, 0.59, 0.72, 0.06, 0.34, 0.17], "other_optical_frequencies_cm-1": [40, 49, 52, 65, 71, 77, 94, 104, 128, 138, 175, 196, 223, 246, 252], "highest_polar_longitudinal_frequency_cm-1": 258}, "structure": {"cell": {"a": 7.13, "b": 7.11, "c": 8.081, "alpha": 93.56, "beta": 115.83, "gamma": 109.25}, "sites": [["Cs", "2i", 0.2309, 0.1891, 0.3692], ["Sn", "2i", 0.2237, 0.5144, 0.9272], ["Se", "2i", 0.1851, 0.6227, 0.6149], ["Se", "2i", 0.228, 0.6984, 0.2116], ["Se", "2i", 0.3358, 0.209, 0.9477]], "relaxed_in": "r²SCAN+rVV10", "starting_structure": "a calculated one from the Materials Project"}, "ground_state": {"method": "r²SCAN+rVV10", "program": "dft", "energy_above_hull_meV_per_atom": 0, "magnetic_order": "none"}, "notes_on_the_results": {"notes": ["Of the 4.33 that the ions add to the mean permittivity, 0.72 comes from the vibration at 161 cm⁻¹ (kinetic energy 69% Se and 31% Sn), 0.66 from that at 89 cm⁻¹ (78% Se and 12% Cs) and 0.62 from that at 41 cm⁻¹ (57% Cs, 31% Se and 12% Sn). The polar vibrations' mean frequency, weighted by what each adds and taken over inverse squares, is 76 cm⁻¹.", "The lowest optical vibration's kinetic energy is 84% Cs and 15% Se, and the highest one's 98% Se.", "The structure's symmetry forbids piezoelectricity."]}, "run_times": {"this_property": ["r²SCAN+rVV10 finite-difference Γ-point phonons with their ground state (10 atoms, 48 k-points): 19 min on 16 vCPUs (AMD EPYC).", "r²SCAN DFPT permittivity and Born charges with their ground state (10 atoms, 48 k-points, 432-point k-mesh for the field's response in a reduced basis): 11 min on 16 vCPUs (Intel Xeon).", "Together these used 8.1 vCPU-hours."]}}